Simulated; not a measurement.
{"formula": "BaSrTi2O6", "space_group": "I4mm", "property": "barrier to an ion's migration", "of": {"ion": "Ba", "charge": 2, "mechanism": "vacancy", "path": "the easiest"}, "method": {"name": "a search for hops in the learned potential PET-MAD, which gave no path to be calculated in r²SCAN", "program": "UPET 0.3.1 and ASE 3.30", "known_error": "For doubly charged ions in crystals without moments we have compared only four barriers with measurements, which plain r²SCAN missed by 0.1 to 0.3 eV, three of them too low."}, "notes": ["The search ran in the learned potential PET-MAD, in a supercell of 80 atoms that repeats every 11.1 Å, with the crystal's lattice held. The potential has no notion of charge.", "Every barrier, place, length and energy here, but the perfect crystal's, comes from structures that the learned potential relaxed and DFT didn't.", "Within one search, any second potential only recalculates the energies, with no atom moved, and its figures aren't given here.", "The remaining notes are on the crystal's structure and ground state.", "The gap in r²SCAN is typically 20 to 30% too narrow, by our tests."], "caution": "Some of these results are doubtful; see the notes after them.", "structure": {"cell": {"a": 5.574, "c": 8.021}, "sites": [["Ba", "2a", 0, 0, 0], ["Sr", "2a", 0, 0, 0.4944], ["Ti", "4b", 0, 0.5, 0.2428], ["O", "4b", 0, 0.5, 0.0125], ["O", "8c", 0.2489, 0.2489, 0.2593]], "relaxed_in": "r²SCAN", "starting_structure": "an ordered model of a disordered alloy, made by putting other elements into a structure from the Materials Project or the Crystallography Open Database and relaxing it with the learned potential PET-OMat"}, "values": {"barrier_eV": null}, "ground_state": {"method": "r²SCAN", "program": "dft", "energy_above_hull_meV_per_atom": 10, "magnetic_order": "none"}, "notes_on_the_results": {"notes": ["No barrier is given, since the search in the learned potential found no path through the crystal among the hops of up to 8.7 Å that it screened. It dropped 4 of those, for lying over about 5 eV halfway or for sliding to another resting place. Longer hops weren't tried.", "In PET-MAD the perfect supercell is slightly unstable: relaxed from small random shifts, its atoms end up to 0.06 Å from their sites, and its energy falls by 0.5 meV per atom, or 0.04 eV in all. The hops are those of the distorted supercell, with one of each kind standing for the rest."]}, "run_times": {"this_property": ["The learned potential PET-MAD, relaxations and nudged elastic bands for a vacancy's hops (79 atoms, minima and saddles relaxed again with 319 atoms): 1.8 min on 16 vCPUs (Intel Xeon)."]}}